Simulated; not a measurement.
{"formula": "YMg4Ga2", "space_group": "Cmmm", "property": "optical response and colour of a metal", "method": {"name": "r²SCAN", "program": "dft", "known_error": "In our tests on 21 metals, its reflectance near 633 nm missed the measured one by 4 percentage points in the median, but by 19 to 28 in copper, TiN and AuAl₂, and in an earlier test by 38 in VN."}, "notes": ["The spectrum is that of independent particles, without local fields or spin–orbit coupling. The free electrons' damping isn't calculated, but taken as 0.1 eV. The transitions between bands are smeared by 0.1 eV, and their lifetimes, which would smooth peaks and dips, are left out.", "A reflectance is a flat surface's at normal incidence, and the colour is that of its mirror reflection in daylight. They and ε are means over polarisations. The film is free-standing and has that mean ε, and the sunlight is AM1.5G. The sphere is far smaller than the wavelength, and a value for a range is a mean over photon energy. The dip is the lowest clear local minimum from 390 to 750 nm, and its place is only rough.", "The lowest plasmon is taken as the first energy at which ε₁ rises through zero with an ε₂ under 2, or under 5 if that zero is sharp. The strongest peak of energy loss can lie far higher. Over 8 eV ε₁ often grazes zero, so the plasmon can be many eV wide, and another zero could have counted. Its energy hasn't been tested against measurement."], "structure": {"cell": {"a": 4.315, "b": 16.396, "c": 4.271}, "sites": [["Y", "2a", 0, 0, 0], ["Mg", "4i", 0, 0.3218, 0], ["Mg", "4j", 0, 0.1758, 0.5], ["Ga", "4j", 0, 0.4268, 0.5]], "relaxed_in": "r²SCAN", "starting_structure": "a calculated one from the Alexandria database"}, "values": {"unscreened_plasma_energy_of_free_electrons_eV": 5.32, "least_unscreened_plasma_energy_over_polarisations_eV": 5.17, "polarisation_of_plasmon_and_onset": "none, as they are those of the mean ε", "lowest_plasmon_eV": 12.7, "interband_onset_eV": null, "reflectance_percent": {"450 nm": 67, "550 nm": 63, "633 nm": 64, "650 nm": 63}, "permittivity_at_633_nm": {"ε1": -7.7, "ε2": 28}, "dip_in_reflectance": {"wavelength_nm": 700, "reflectance_percent": 61}, "interband_ε2": {"0.5 eV": 43, "0.75 eV": 44, "1 eV": 35, "1.25 eV": 29, "1.5 eV": 27, "2 eV": 26, "3 eV": 12, "5 eV": 4.2}, "plasmonic_quality_−ε1/ε2_at_633_nm": 0.28, "colour_CIELAB": {"L*": 84, "a*": 2, "b*": -3, "C*": 3}, "sunlight_absorbed_by_an_opaque_piece_percent": 33, "daylight_through_a_10_nm_film_percent": 18, "width_of_hyperbolic_range_eV": 0.0, "absorption_of_a_small_sphere_in_water_um2_per_um3": {"400 to 700 nm": 12, "700 to 1350 nm": 4.8}, "mean_interband_ε2_from_800_to_2500_nm": 35}, "ground_state": {"method": "r²SCAN", "program": "dft", "energy_above_hull_meV_per_atom": 28, "magnetic_order": "none"}, "notes_on_the_results": {"notes": ["The free electrons' plasma energy is 5.32 eV (5.2 along a, 5.4 along b and 5.3 along c). With the transitions between bands, the lowest plasmon lies at 12.70 eV, where the mean ε₁ rises through zero and ε₂, with the free electrons' part, is 0.11.", "The mean ε₂ of the transitions between bands is already over 1 at 0.3 eV, the lowest energy that is looked at, so no onset is given. A clear window, in which it stays under 1 just above the plasmon, is looked for only where the plasmon lies under 5 eV.", "At 633 nm, depending on the polarisation, it reflects 63% along a, 64% along b and 66% along c, a contrast of 2 points by the unrounded values.", "The absorption of a small sphere of it in water has no strong, clear peak between 0.5 and 5 eV, but rises to 121 μm² per μm³ by 5 eV. The sphere's plasmon needs ε₁ near −3.5 and a small ε₂."]}, "run_times": {"this_property": ["r²SCAN single point with independent-particle optics (7 atoms, 400 k-points, 100-point k-mesh for the optics, 89 bands, k·p interpolation between the k-points): 63 s on 4 vCPUs (AMD EPYC)."]}}